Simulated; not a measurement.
{"formula": "Ba3Pd2Al9", "space_group": "Immm", "property": "plasma frequency and Fermi velocity", "method": {"name": "r²SCAN", "program": "The DFT code and BoltzTraP2 26.3.1", "known_error": "In our tests on 28 metals, its plasma frequencies missed the measured ones by 13% in the median and were mostly too high, most of all in the magnets Fe and FeSn, at 1.7 and 2.6 times the measured."}, "notes": ["BoltzTraP2 interpolated the bands from 2106 irreducible k-points. The sums over the Fermi surface are at 300 K, without spin–orbit coupling. The plasma frequency is Drude's, unscreened. All electrons are taken to have one mean free path λ, which isn't calculated. Correlations that make electrons heavier are left out."], "values": {"plasma_frequency_eV": 3.3, "rms_fermi_velocity_1e5_m_per_s": 5.01, "resistivity_times_mean_free_path_1e-16_ohm_m2": 24.5, "lowest_plasma_frequency_eV": 2.96, "highest_plasma_frequency_eV": 3.64, "resistivity_times_mean_free_path_along_best_axis_1e-16_ohm_m2": 21.3, "resistivity_times_mean_free_path_along_worst_axis_1e-16_ohm_m2": 27.7}, "structure": {"cell": {"a": 4.387, "b": 11.87, "c": 12.816}, "sites": [["Ba", "2a", 0, 0, 0], ["Ba", "4i", 0, 0, 0.2935], ["Pd", "4h", 0, 0.2205, 0.5], ["Al", "2d", 0.5, 0, 0.5], ["Al", "8l", 0, 0.3007, 0.1064], ["Al", "8l", 0, 0.3046, 0.317]], "relaxed_in": "r²SCAN", "starting_structure": "a calculated one from the Alexandria database"}, "ground_state": {"method": "r²SCAN", "program": "dft", "energy_above_hull_meV_per_atom": 70, "magnetic_order": "none"}, "notes_on_the_results": {"notes": ["The plasma frequency is 3.64 eV along a, 3.26 along c and 2.96 along b, with a root mean square of 3.30. On their own k-mesh, these sums have 0.39 states per eV and atom at the Fermi level.", "The resistivity times λ is 21.3 × 10⁻¹⁶ Ω m² along a, 25.5 along c and 27.7 along b, with a harmonic mean of 24.5."]}, "run_times": {"this_property": ["r²SCAN single point with band energies, 10 runs (14 atoms, 135 k-points): from 7 s (bands at 44 k-points) to 69 s (bands at 755 k-points) on 16 vCPUs, summing to 4.2 min.", "BoltzTraP2, band interpolation and Boltzmann transport, 5 runs (14 atoms, 7 bands): from 3 s (44 irreducible k-points) to 21 s (2,106 irreducible k-points) on 4 vCPUs (Intel Xeon), summing to 35 s.", "Together these used 69 vCPU-minutes."]}}